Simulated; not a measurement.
{"formula": "SnGeO3", "space_group": "R-3", "property": "refractive index and optical absorption", "method": {"name": "r²SCAN by independent particles, moved to HSE06's gap, without excitons, local fields, phonons or spin–orbit coupling", "program": "dft", "known_error": "In our tests on 54 crystals with direct gaps over 1.2 eV, it missed the refractive index measured below the gap by 3% on average, while Abbe numbers were about a quarter too high, and absorption near the edge was often only half the measured."}, "notes": ["The onsets share the error of HSE06's gap. In our tests on 31 oxides and halides of Zn, Cd, Ga, In, Ge, Sn or Sb, HSE06's gap was nearly always narrower than the measured one, by 0.55 eV on average.", "Coordinates of k are in the reciprocal axes of the conventional cell.", "The remaining notes are on the crystal's structure and ground state.", "The gap in r²SCAN is typically 20 to 30% too narrow, by our tests."], "caution": "The crystal's structure or ground state is in some doubt; see the notes after the results.", "values": {"refractive_index_at_long_wavelengths": 1.96, "electronic_permittivity": 3.84, "refractive_index_at_589_nm": 2.03, "birefringence_at_long_wavelengths": 0.005, "birefringence_at_589_nm": 0.001, "abbe_number": 18, "onset_of_direct_absorption_at_1_per_μm_eV": 3.53, "onset_above_band_gap_eV": 0.73, "onset_of_direct_absorption_at_10_per_μm_eV": 4.39, "direct_absorption_at_589_nm_per_μm": 0, "efficiency_of_an_ideal_solar_cell_0.5_μm_thick_by_direct_absorption_percent": 1.1}, "structure": {"cell": {"a": 15.534, "c": 7.192}, "sites": [["Sn", "18f", 0.0308, 0.2475, 0.4791], ["Ge", "18f", 0.0372, 0.2202, 0.9798], ["O", "18f", 0.0056, 0.7443, 0.215], ["O", "18f", 0.0161, 0.4462, 0.8039], ["O", "18f", 0.0621, 0.8794, 0.9003]], "relaxed_in": "r²SCAN", "starting_structure": "a calculated one from the Alexandria database"}, "ground_state": {"method": "r²SCAN", "program": "dft", "energy_above_hull_meV_per_atom": 62, "magnetic_order": "none"}, "notes_on_the_results": {"notes": ["Every transition is moved up by 0.62 eV, which makes the least direct gap 3.26 eV, as in HSE06. The band gap in HSE06 is 2.80 eV, and without phonons nothing is absorbed between the two.", "The transition across r²SCAN's least direct gap, at a point near k = (0.44, −0.42, 0.48), is weak: its Kane energy 2|p|²/m is 0.01 eV, as a mean over polarisations (0.02 across c and 0.00 along c). The first transition at that point whose mean Kane energy is 1 eV or more lies 1.39 eV higher.", "Some polarisation reaches 1 per μm at 3.46 eV, and at 4.31 eV all of them do, a spread of 0.84 eV. By axis, it is first reached at 3.46 eV across c and 4.31 eV along c.", "Up to 10 eV, the mean ε₂, smoothed, has peaks of 5.0 at 5.1 eV, 4.5 at 6.5 eV and 3.0 at 8.5 eV.", "Sunlight (AM1.5G) offers 3.1 mA/cm² above the band gap of 2.80 eV, of which a film 500 nm thick on a mirror, with no reflection at its front, absorbs 0.5 by direct transitions. With only the radiative loss of a perfect absorber with that gap, a film's efficiency would be 1.1%. With so indirect a gap a real film also absorbs with a phonon's help, as silicon does, and could be far more efficient.", "The remaining notes are on the crystal's structure and ground state.", "Another structure of this formula, one from OQMD in space group R-3 too but with its atoms arranged differently, lies 61 meV per atom below the crystal."]}, "run_times": {"this_property": ["HSE06 single point with band energies (30 atoms, 28 k-points, bands at 3 k-points): 52 s on 16 vCPUs (AMD EPYC).", "r²SCAN single point with independent-particle optics, 2 runs (30 atoms, 54 k-points): 12 s (1 k-point for the optics, 51 empty bands) and 15 min (101 empty bands) on 16 vCPUs (AMD EPYC).", "Together these used 4.2 vCPU-hours."]}}